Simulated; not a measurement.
{"formula": "La2Ti2O7", "space_group": "P2_1", "property": "point defect", "of": {"defect": "N on O's site", "site": ["O", "2a", 0.2733, 0.6612, 0.5932]}, "method": {"name": "HSE06 supercell at one k-point, with the atoms relaxed from where r²SCAN left them after a search in PBEsol, and corrected for its size, with r²SCAN's changes of energy in a larger supercell of 176 atoms", "program": "VASP 6.6.1, with our DFT code for the band gap and the permittivities, and pydefect 0.10.1 for the correction", "known_error": "Only two deep acceptors' levels were checked, which were 0.06 and 0.13 eV deeper than measured; those tests had no larger supercell and no relaxation in the hybrid."}, "notes": ["No charge more positive than +3 was calculated, though it may reach one, so a level may be missing. Each charge's spin was chosen at a k-point that splits degenerate levels, and in PBEsol unless another came close there, so a higher one may be the true one. Only the nearest neighbours are listed, so longer bonds may be left out. An element's sites are numbered in the order in which the structure lists them.", "In such a compound of Ti, HSE06's gap may be too wide as well as too narrow, and the levels' depths err with it.", "The remaining notes are on the crystal's structure and ground state.", "In a wide-gap oxide of Ti, V, Nb, Ta, Mo or W, the gap in r²SCAN is typically 0 to 15% below the measured edge of absorption, by our tests."], "caution": "Some of these results are doubtful; see the notes after them.", "structure": {"cell": {"a": 7.784, "b": 5.564, "c": 13.078, "beta": 98.57}, "sites": [["La", "2a", 0.1474, 0, 0.0819], ["La", "2a", 0.2267, 0.5906, 0.4026], ["La", "2a", 0.2792, 0.0963, 0.6148], ["La", "2a", 0.3505, 0.5429, 0.8894], ["Ti", "2a", 0.0318, 0.5845, 0.6193], ["Ti", "2a", 0.0775, 0.0533, 0.8225], ["Ti", "2a", 0.4168, 0.5491, 0.1741], ["Ti", "2a", 0.4726, 0.0858, 0.379], ["O", "2a", 0.0334, 0.3308, 0.5178], ["O", "2a", 0.0297, 0.8959, 0.686], ["O", "2a", 0.0864, 0.7929, 0.9076], ["O", "2a", 0.1033, 0.3861, 0.7266], ["O", "2a", 0.1216, 0.2734, 0.9303], ["O", "2a", 0.1741, 0.6319, 0.1952], ["O", "2a", 0.2233, 0.0508, 0.3924], ["O", "2a", 0.2733, 0.6612, 0.5932], ["O", "2a", 0.3274, 0.0217, 0.8084], ["O", "2a", 0.3834, 0.2782, 0.1028], ["O", "2a", 0.4033, 0.7633, 0.0611], ["O", "2a", 0.4381, 0.4001, 0.3154], ["O", "2a", 0.476, 0.3302, 0.5197], ["O", "2a", 0.4897, 0.8919, 0.2704]], "relaxed_in": "r²SCAN", "starting_structure": "a measured one from the Crystallography Open Database"}, "values": {"host_band_gap_eV": 4.56, "stable_charges": null, "transition_levels": [{"charges": "+3/+2", "above_valence_band_eV": 1.5, "below_conduction_band_eV": 3.07}, {"charges": "+2/-1", "above_valence_band_eV": null, "below_conduction_band_eV": null}]}, "ground_state": {"method": "r²SCAN", "program": "our DFT code", "energy_above_hull_meV_per_atom": 0, "magnetic_order": "none"}, "notes_on_the_results": {"notes": ["Charges from +3 to −1 were calculated, in a supercell of 88 atoms whose images lie 9.6 Å apart. There, at one mean-value k-point, away from Γ, VASP relaxed 123 defect structures with PBEsol, and then, with r²SCAN, the best at each charge that the defect held. A relaxation stops, often at its first step in the second functional, once it is predicted to gain under 4 meV more in the first or 8 meV in the second, and that gain is counted. One that runs out of steps may have up to 50 meV left. The size correction (after Kumagai and Oba) uses a static permittivity of 39 to 93 by axis. Each of three sites of O had its own search through the charges. The numbers here are for the site O8, on which the defect costs least in r²SCAN, to within 0.05 eV, at a charge of +2. Of the 14 sites that O has, only three were calculated.", "VASP then relaxed the perfect cell and five of the defect's structures in HSE06, on the same lattice. The perfect cell's atoms moved by up to 0.04 Å, which gained 0.10 eV, and the defect's structures were given the same moves beforehand. The valence-band top is the perfect cell's highest level, moved by r²SCAN's step from its k-point to the true top. The gap of 4.56 eV is HSE06's by our DFT code on r²SCAN's structure, plus the 0.08 eV by which relaxing widened it at the cell's k-point.", "The study in r²SCAN has these doubts. The closed shell at a charge of +1 came out unstable beside a stable open one, from whose structure it wasn't started. So a lower form or spin of it may have been missed, and its energy and levels aren't settled. That charge may be the lowest in mid-gap, so the energy there isn't settled. The hybrid started only from its structures, so a level beside a charge of +1 isn't settled here either.", "With r²SCAN, VASP also relaxed the states that are stable or nearly so in a larger supercell, of 176 atoms whose images lie 13.6 Å apart, and corrected them likewise. That changed their energies by −0.04 eV at +3, +0.01 eV at +2, +0.05 eV at +1, −0.01 eV at 0 and −0.03 eV at −1. HSE06 wasn't run in that cell, and its energies at those charges are given the same changes.", "As the Fermi level rises through the gap, the defect's charge seems to go from +3 to +2, then −1. (+3/+2) lies 1.50 eV above the valence-band top and 3.07 eV below the conduction-band bottom. (+2/−1) isn't settled, and came out 2.14 eV above the valence-band top and 2.43 eV below the conduction-band bottom. It takes more than one electron at once (negative U), and there the charge +1 lies 0.18 eV higher and 0 lies 0.48 eV higher.", "Counting from the valence-band top, the study from r²SCAN's energies, in HSE06's gap of 4.48 eV on r²SCAN's structure, has (+3/+2) at 1.46 eV; (+2/−1) at 2.00 eV. Not all of that study's levels are settled.", "At a charge of −1, it has 2 Ti at 1.90 Å and 2 La at 2.46 to 2.50 Å, where O had 2 Ti at 2.01 Å and 2 La at 2.42 to 2.48 Å. At a charge of +2, with one unpaired electron and 80% of the atoms' spin on one N and one O, it has 1 O at 1.34 Å and 2 Ti at 2.09 to 2.13 Å, where O had 2 Ti at 2.01 Å and 2 La at 2.42 to 2.48 Å (of which 2 La are now 2.68 to 2.98 Å away), and lies 0.4 Å off the site, and one O atom has moved 1.2 Å towards the defect's site. At a charge of +3, with two unpaired electrons and 84% of the atoms' spin on one N and one O, it has 1 O at 1.25 Å, where O had 2 Ti at 2.01 Å and 2 La at 2.42 to 2.48 Å (of which 2 La are now 2.78 to 3.35 Å away and 2 Ti are now 2.23 to 2.26 Å away), and lies 0.8 Å off the site, and one O atom has moved 1.1 Å towards the defect's site.", "The defect's own relaxation in HSE06 gained 0.06 eV at +3, 0.04 eV at +2, 0.04 eV at +1, 0.01 eV at 0 and 0.03 eV at −1.", "The following capture's numbers are only for information, and aren't settled, since one of its two states isn't counted as stable. At a charge of 0 the defect can capture an electron from the conduction-band bottom, which frees 2.90 eV. The atoms then move, by 2.1 amu^½ Å in mass-weighted distance, and give 1.12 eV to phonons, so the emission peaks at 1.78 eV. Of that relaxation, 0.31 eV is the correction for the cell's size, mostly for the ions' polarisation beyond it. The motion and its forces are only those within the cell. By the forces that set off that motion, the phonons' mean energy is 61 meV, and so the Huang–Rhys factor is 18. That makes the band 0.62 eV wide at half its height in the cold, and 0.68 eV at 300 K. The two states' parabolas cross 0.71 eV up, which is the classical barrier to capture without light. Any error in HSE06's gap passes into these energies. This capture is at the level (0/−1), 1.66 eV above the valence-band top and 2.90 eV below the conduction-band bottom. That isn't among the levels above, since the state at a charge of 0 misses being stable by 0.48 eV where it comes nearest. In that state, with one unpaired electron and 62% of the atoms' spin on one N, it has 2 Ti at 2.01 Å and 2 La at 2.51 to 2.58 Å, where O had 2 Ti at 2.01 Å and 2 La at 2.42 to 2.48 Å.", "The levels on the other sites are only for information, and are from r²SCAN's energies in the first supercell, counted from HSE06's valence-band top. On O7 it costs 0.18 eV less in mid-gap, and has (+3/+2) at 1.44 eV; (+2/−1) at 1.91 eV. On O11 it costs 0.37 eV more in mid-gap, and has (+3/−1) at 2.02 eV."]}, "run_times": {"this_property": ["Our DFT code, r²SCAN single point (44 atoms, 18 k-points): 28 s on 4 vCPUs (Intel Xeon 6975P-C).", "Our DFT code, HSE06 single point with band energies (44 atoms, 12 k-points, bands at 7 k-points): 14 min on 16 vCPUs (AMD EPYC).", "Our DFT code, r²SCAN single point with band energies (44 atoms, 36 k-points, bands at 4 k-points): 53 s on 4 vCPUs (AMD EPYC 9R45).", "Our DFT code, r²SCAN DFPT Γ-point phonons, permittivity and Born charges with their ground state (44 atoms, 18 k-points, further k-points of its own for the field's response): 3.8 min on 16 vCPUs (AMD EPYC).", "Our DFT code, r²SCAN DFPT Γ-point phonons with their ground state (44 atoms, 72 k-points): 27 min on 16 vCPUs (AMD EPYC).", "pydefect, finite-size charge corrections, 135 runs: 2 to 5 s each on 4 vCPUs (AMD EPYC), summing to 6.8 min.", "Its runs, timed or not, include those on the perfect crystal, and the semilocal search for the defect's structures."]}}